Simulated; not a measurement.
{"conductor": "MoP (WC type)", "space_group": "P-6m2 (187)", "shape": "a free-standing (0001) film with both faces ending in Mo", "atoms_in_the_bare_cut's_repeat": "Mo2P", "nominal_thickness_nm_at_r²SCAN's_lattice": 0.48, "series": ["The (0001) films of MoP (WC type) with both faces ending in Mo"], "about": "The ballistic conductance counts the channels that are open along the current, with the atoms at rest. It's the most that this perfect periodic structure could pass, with ideal contacts, and isn't a resistivity: a real line conducts far less once it's longer than a mean free path, and roughness can scatter its surface's states most.", "method": "Plane-wave PAW DFT in VASP, in r²SCAN, PBEsol, RPBE and PBEsol+SOC, at 450 eV, with the datasets P and Mo_pv, about 15 Å of vacuum and no dipole correction. The structure is r²SCAN's, and in PBEsol and RPBE it's scaled evenly to that method's own bulk volume, without being relaxed again. PBEsol+SOC adds spin–orbit coupling to PBEsol's converged potential, without further self-consistency. The self-consistent run, which gives the work function, has a Gaussian smearing of 0.06 eV, and k-points that span 60 Å or more. In its fixed potential we took the bands and their slopes at 944 k-points in r²SCAN, on a mesh that is 4 times as fine near the Fermi level. Our own script then continued each level linearly across its cell of that mesh, found the chemical potential at 300 K, and averaged the number of open channels over the electrons' energies. The bulk's values are calculated likewise, along the same direction. The nominal thickness is that of a layer that holds the conductor's atoms at the bulk's mean volume for an atom. The excess energy is at 0 K, over as much of the bulk crystal as its atoms make, with the rest as Mo metal. That is a lower bound, as the conductor may form a richer compound before it can stand beside that element. 1 fΩ m² is 10⁻¹⁵ Ω m², and one quantum is 77.5 µS.", "structure_found_by": "It's a flat cut through the crystal. It keeps r²SCAN's bulk lattice along its plane, in the shortest repeat. PBEsol relaxed all its atoms, both as cut and from a shaken start with no symmetry. The shaken one ended no lower, to within 4 meV, so r²SCAN then relaxed the other. Longer repeats and other packings weren't searched, so it needn't be the lowest form, and a real film might reconstruct or break up. r²SCAN's relaxation has 0.1 eV of smearing, and k-points that span 40 Å or more. With those it also tried a start with parallel moments and one with mixed signs. No moment of 0.1 μB stayed that lowers the cell by 3 meV, so the final runs start with no spin.", "tests": "Our sums gave free electrons' exact conductance within 1% in one, two and three dimensions, but they can miscount at a node or a small gap, usually upwards, unless the mesh there is very fine. Several metals' bulk conductances are within about 1% of those that a second code, our DFT code, gave by another method, and CoSi's and CuAl2's within 3%. A finer mesh moved most tested bulks' by at most about 1%. In seven films, of Cu, Ru, Mo, NiAl, MoP, CoSi and NbAs, a cutoff of 600 eV, 5 Å more vacuum, denser k-points or a finer mesh for the bands moved r²SCAN's conductance by at most 1.1%, its excess energy by 0.4% and its work function by 0.03 eV (0.7%). ", "lab_check": "The conductance hasn't been checked against measurements. The work functions missed our check, on 24 clean faces of ten elements, in films of 1.5 nm or more, against Derry, Kern and Worth's recommended values (as arXiv:1902.07811 quotes them). On average r²SCAN's were 0.28 eV (5.9%) off, PBEsol's 0.20 eV (4.2%) and RPBE's 0.41 eV (8.7%), mostly too low, where our mark was 5%. Their changes between faces were 38 to 43% off, against a mark of 35%, though about 89% had the right sign.", "results": {"r²SCAN": {"ballistic_conductance_along": {"[11-20]": {"in_quanta_of_2e2_over_h_per_nm_of_width": 7.5, "per_area_of_the_cross_section_per_fOhm_m2": 1.22, "the_bulk's_per_fOhm_m2": 0.6, "over_the_bulk's": 2.03, "quanta_with_the_chemical_potential_shifted_by_eV": {"-0.2": 7.97, "-0.1": 7.57, "+0.1": 7.85, "+0.2": 8.15}, "conductivity_over_the_bulk's_if_all_states_had_one_lifetime": 1.56}, "[1-100]": {"in_quanta_of_2e2_over_h_per_nm_of_width": 7.37, "per_area_of_the_cross_section_per_fOhm_m2": 1.2, "the_bulk's_per_fOhm_m2": 0.593, "over_the_bulk's": 2.02, "quanta_with_the_chemical_potential_shifted_by_eV": {"-0.2": 7.92, "-0.1": 7.46, "+0.1": 7.71, "+0.2": 8.01}, "conductivity_over_the_bulk's_if_all_states_had_one_lifetime": 1.56}}, "density_of_states_at_the_chemical_potential_per_eV_and_atom_of_the_conductor": 0.825, "the_bulk's_density_of_states": 0.369, "work_function_eV": 4.4, "excess_energy_eV_per_atom": 1.305, "excess_energy_per_nominal_surface_J_m2": 3.46}, "PBEsol": {"lengths_scaled_by": 0.993, "ballistic_conductance_along": {"[11-20]": {"in_quanta_of_2e2_over_h_per_nm_of_width": 7.77, "per_area_of_the_cross_section_per_fOhm_m2": 1.27, "the_bulk's_per_fOhm_m2": 0.628, "over_the_bulk's": 2.02, "quanta_with_the_chemical_potential_shifted_by_eV": {"-0.2": 8.63, "-0.1": 7.84, "+0.1": 8.15, "+0.2": 8.5}, "conductivity_over_the_bulk's_if_all_states_had_one_lifetime": 1.61}, "[1-100]": {"in_quanta_of_2e2_over_h_per_nm_of_width": 7.64, "per_area_of_the_cross_section_per_fOhm_m2": 1.25, "the_bulk's_per_fOhm_m2": 0.62, "over_the_bulk's": 2.02, "quanta_with_the_chemical_potential_shifted_by_eV": {"-0.2": 8.54, "-0.1": 7.72, "+0.1": 8.0, "+0.2": 8.34}, "conductivity_over_the_bulk's_if_all_states_had_one_lifetime": 1.61}}, "density_of_states_at_the_chemical_potential_per_eV_and_atom_of_the_conductor": 0.816, "the_bulk's_density_of_states": 0.384, "work_function_eV": 4.46, "excess_energy_eV_per_atom": 1.327, "excess_energy_per_nominal_surface_J_m2": 3.57}, "RPBE": {"lengths_scaled_by": 1.0061, "ballistic_conductance_along": {"[11-20]": {"in_quanta_of_2e2_over_h_per_nm_of_width": 7.65, "per_area_of_the_cross_section_per_fOhm_m2": 1.24, "the_bulk's_per_fOhm_m2": 0.604, "over_the_bulk's": 2.04, "quanta_with_the_chemical_potential_shifted_by_eV": {"-0.2": 8.39, "-0.1": 7.86, "+0.1": 8.05, "+0.2": 8.38}, "conductivity_over_the_bulk's_if_all_states_had_one_lifetime": 1.61}, "[1-100]": {"in_quanta_of_2e2_over_h_per_nm_of_width": 7.53, "per_area_of_the_cross_section_per_fOhm_m2": 1.22, "the_bulk's_per_fOhm_m2": 0.597, "over_the_bulk's": 2.04, "quanta_with_the_chemical_potential_shifted_by_eV": {"-0.2": 8.35, "-0.1": 7.75, "+0.1": 7.91, "+0.2": 8.24}, "conductivity_over_the_bulk's_if_all_states_had_one_lifetime": 1.61}}, "density_of_states_at_the_chemical_potential_per_eV_and_atom_of_the_conductor": 0.892, "the_bulk's_density_of_states": 0.408, "work_function_eV": 4.19, "excess_energy_eV_per_atom": 1.152, "excess_energy_per_nominal_surface_J_m2": 3.02}, "PBEsol+SOC": {"lengths_scaled_by": 0.993, "ballistic_conductance_along": {"[11-20]": {"in_quanta_of_2e2_over_h_per_nm_of_width": 7.74, "per_area_of_the_cross_section_per_fOhm_m2": 1.27, "the_bulk's_per_fOhm_m2": 0.627, "over_the_bulk's": 2.02, "quanta_with_the_chemical_potential_shifted_by_eV": {"-0.2": 8.46, "-0.1": 7.76, "+0.1": 8.12, "+0.2": 8.4}, "conductivity_over_the_bulk's_if_all_states_had_one_lifetime": 1.6}, "[1-100]": {"in_quanta_of_2e2_over_h_per_nm_of_width": 7.62, "per_area_of_the_cross_section_per_fOhm_m2": 1.25, "the_bulk's_per_fOhm_m2": 0.619, "over_the_bulk's": 2.01, "quanta_with_the_chemical_potential_shifted_by_eV": {"-0.2": 8.42, "-0.1": 7.66, "+0.1": 7.98, "+0.2": 8.23}, "conductivity_over_the_bulk's_if_all_states_had_one_lifetime": 1.6}}, "density_of_states_at_the_chemical_potential_per_eV_and_atom_of_the_conductor": 0.817, "the_bulk's_density_of_states": 0.385}}, "agreement_on_the_conductance_per_area": {"[11-20]": {"range_across_methods_as_percent_of_their_mean": 4, "it_is": "above the bulk's in every method"}, "[1-100]": {"range_across_methods_as_percent_of_their_mean": 4, "it_is": "above the bulk's in every method"}}, "inside_the_film": {"about": "In r²SCAN. The shares of the conductance along [11-20] weigh each state by its projections on the atoms' spheres, which favour d orbitals.", "layers": 3, "spacings_of_the_top_layers_in_the_bulk_and_here_A": [[1.59, 1.458], [1.59, 1.458]], "percent_of_the_conductance_by_layer_from_the_top": [["Mo", 48.9], ["P", 2.2], ["Mo", 48.9]]}, "structure_in_r²SCAN": {"repeat_A": [[3.2359, 0.0, 0.0], [1.618, 2.8024, 0.0]], "currents'_directions": {"[11-20]": [1.0, 0.0, 0.0], "[1-100]": [0.0, -1.0, 0.0]}, "atoms_A": [["Mo", 0.0, 0.0, 7.642], ["P", 1.618, 0.934, 9.1], ["Mo", 0.0, 0.0, 10.558]]}, "run_times": ["r²SCAN relaxation of a bulk crystal, in VASP, 4 runs (1 to 2 atoms): 13 to 80 s each on 16 vCPUs (AMD EPYC).", "r²SCAN bands of a bulk crystal, in VASP (2 atoms): 307 s on 16 vCPUs (AMD EPYC).", "PBEsol relaxation of a bulk crystal, in VASP, 4 runs (1 to 2 atoms): 6 to 25 s each on 16 vCPUs (AMD EPYC).", "PBEsol bands of a bulk crystal, in VASP (2 atoms): 85 s on 16 vCPUs (Intel Xeon).", "RPBE relaxation of a bulk crystal, in VASP, 4 runs (1 to 2 atoms): 9 to 28 s each on 16 vCPUs (AMD EPYC).", "RPBE bands of a bulk crystal, in VASP (2 atoms): 112 s on 16 vCPUs (AMD EPYC).", "PBEsol bands with spin–orbit coupling of a bulk crystal, in VASP (2 atoms): 344 s on 16 vCPUs (AMD EPYC).", "PBEsol relaxation of a film, in VASP, 2 runs (3 atoms): 21 to 72 s each on 16 vCPUs (AMD EPYC).", "r²SCAN relaxation of a film, in VASP (3 atoms): 83 s on 16 vCPUs (AMD EPYC).", "r²SCAN single point of a film, in VASP, 2 runs (3 atoms): 102 to 140 s each on 16 vCPUs (Intel Xeon).", "r²SCAN bands of a film, in VASP (3 atoms): 729 s on 16 vCPUs (AMD EPYC).", "r²SCAN single point of a bulk crystal, in VASP, 2 runs (1 to 2 atoms): 17 to 59 s each on 16 vCPUs (AMD EPYC, Intel Xeon).", "PBEsol bands of a film, in VASP (3 atoms): 246 s on 16 vCPUs (Intel Xeon).", "PBEsol single point of a bulk crystal, in VASP, 2 runs (1 to 2 atoms): 12 to 16 s each on 16 vCPUs (AMD EPYC, Intel Xeon).", "RPBE bands of a film, in VASP (3 atoms): 221 s on 16 vCPUs (AMD EPYC).", "RPBE single point of a bulk crystal, in VASP, 2 runs (1 to 2 atoms): 9 to 16 s each on 16 vCPUs (AMD EPYC).", "PBEsol bands with spin–orbit coupling of a film, in VASP (3 atoms): 1,612 s on 16 vCPUs (AMD EPYC)."]}